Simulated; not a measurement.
{"formula": "Sc4Zn2Ga5", "space_group": "P2/m", "property": "orbital make-up of the electronic states", "method": {"name": "r²SCAN, with Löwdin's projections of the states", "program": "our DFT code", "known_error": "In our tests on 61 crystals, our DFT code and VASP agreed within 0.05 eV on a centre and 1 point on a share nine times in ten, but another choice of orbitals often changes a share by 10 to 60% of itself, and typically moves a centre by 0.1 eV, or by 0.3 for an early metal's d and 0.7 for a metal's p."}, "notes": ["Our DFT code projects the states on free atoms' orbitals, made orthogonal by Löwdin's method, and our own script averages over energy, so counts and shares are approximate.", "A shell's centre is the mean energy of the middle 80% of its filled states, over all its element's atoms, and its marks are the means around their 10% and 90% points. Its count includes its share of the bonds, so a formally empty shell has one too.", "In our tests against measurement (in arXiv:1505.05245 and arXiv:2007.11150), r²SCAN put the d states of Zn and Cd 1.6 to 3.2 eV too high.", "Energies are from the Fermi level, and states are counted down to −17 eV. A shell may have gaps between its marks, so its centre is a mean and needn't be a level. Weight in a distant band can pull a mark far out, and the centre too.", "Densities of states are of both spins, and are converged to about 5%, except beside narrow peaks and in dips. Those at the Fermi level are averaged over about 0.1 eV, so beside a steep edge they take in its tail.", "The rest of the states lies in shells that aren't named, such as most elements' outer s, or in no orbital, as between the atoms. Most metals' empty p shells aren't projected on, so their neighbours' counts and shares take in part of that weight.", "The d shell of Sc is wide enough to take in part of the neighbours' states, so its weight in the filled states and at the Fermi level can be too high."], "values": {"filled_shells": {"Sc 3d": {"electrons_per_atom": 2.0, "centre_eV": -1.76, "lower_mark_eV": -5.7, "upper_mark_eV": -0.2}, "Zn 3d": {"electrons_per_atom": 9.9, "centre_eV": -7.57, "lower_mark_eV": -7.9, "upper_mark_eV": -7.1}, "Ga 4s": {"electrons_per_atom": 1.2, "centre_eV": -6.41, "lower_mark_eV": -9.1, "upper_mark_eV": -2.7}, "Ga 4p": {"electrons_per_atom": 2.4, "centre_eV": -2.83, "lower_mark_eV": -7.2, "upper_mark_eV": -0.6}}, "states_at_the_fermi_level_per_eV_per_atom": 0.64, "mean_states_per_eV_per_atom_in_ranges_from_the_fermi_level": {"−1.5 to 0 eV": 0.54, "−0.3 to 0 eV": 0.61, "0 to 0.3 eV": 0.61, "0 to 1.5 eV": 0.5}, "shares_at_the_fermi_level_percent": {"Sc 3d": 65, "Ga 4p": 22, "Ga 4s": 2, "Zn 3d": 1, "the rest": 11}, "states_at_the_fermi_level_per_eV_per_atom_of_its_element": {"Sc 3d": 1.13, "Zn 3d": 0.02, "Ga 4s": 0.026, "Ga 4p": 0.31}}, "structure": {"cell": {"a": 6.94, "b": 3.182, "c": 8.954, "beta": 94.33}, "sites": [["Sc", "2m", 0.2213, 0, 0.5621], ["Sc", "2m", 0.3268, 0, 0.1121], ["Zn", "2n", 0.4396, 0.5, 0.367], ["Ga", "1b", 0, 0.5, 0], ["Ga", "2n", 0.0673, 0.5, 0.2991], ["Ga", "2n", 0.314, 0.5, 0.8345]], "relaxed_in": "r²SCAN", "starting_structure": "a calculated one from the Alexandria database"}, "ground_state": {"method": "r²SCAN", "program": "our DFT code", "energy_above_hull_meV_per_atom": 128, "magnetic_order": "none"}, "notes_on_the_results": {"notes": ["Within 1.5 eV of the Fermi level the density of states, per eV and atom and averaged over about 0.1 eV, is highest (0.64) at +0.05 eV. Within 1.5 eV of the Fermi level it is lowest (0.35) at +0.85 eV."]}, "run_times": {"this_property": ["Our DFT code, r²SCAN single point with density of states (11 atoms, 220 k-points, 1,680-point k-mesh for the density of states): 48 s on 16 vCPUs (Intel Xeon)."]}}